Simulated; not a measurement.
{"formula": "C15H17N3O5", "space_group": "P2_1", "property": "band gap", "method": {"name": "HSE06, without phonons or spin–orbit coupling, but for the values that name the coupling", "program": "dft", "known_error": "In our tests on crystals of molecules or rare-gas atoms, HSE06's gap was 2 to 4.6 eV narrower than our G₀W₀'s and 3.8 narrower than one measured band gap, though 0.3 above one edge of absorption."}, "notes": ["Coordinates of k are in the reciprocal axes of the conventional cell."], "caution": "The crystal's structure or ground state is in some doubt; see the notes after the results.", "values": {"band_gap_eV": 5.37, "gap_type": "direct", "valence_top_at": "Γ", "conduction_bottom_at": "Γ", "least_direct_gap_eV": 5.37, "band_gap_with_spin_orbit_eV": 5.37}, "structure": {"cell": {"a": 8.506, "b": 8.989, "c": 9.906, "beta": 107.92}, "sites": [["C", "2a", -0.0076, 0.0513, 0.2347], ["C", "2a", 0.0301, 0.9441, 0.1478], ["C", "2a", 0.0849, 0.1812, 0.2676], ["C", "2a", 0.1587, 0.9685, 0.0919], ["C", "2a", 0.2139, 0.2059, 0.2115], ["C", "2a", 0.25, 0.0999, 0.1228], ["C", "2a", 0.2624, 0.1344, 0.6623], ["C", "2a", 0.2817, 0.9039, 0.5215], ["C", "2a", 0.3, 0.9669, 0.6678], ["C", "2a", 0.3401, 0.5, 0.5784], ["C", "2a", 0.3556, 0.7522, 0.5237], ["C", "2a", 0.3686, 0.1873, 0.8083], ["C", "2a", 0.3723, 0.1347, 0.0463], ["C", "2a", 0.3963, 0.558, 0.0114], ["C", "2a", 0.4781, 0.5907, 0.167], ["H", "2a", 0.0425, 0.3429, 0.8783], ["H", "2a", 0.1093, 0.5342, 0.7228], ["H", "2a", 0.0564, 0.2631, 0.3371], ["H", "2a", 0.1498, 0.897, 0.463], ["H", "2a", 0.186, 0.8877, 1.0208], ["H", "2a", 0.2207, 0.9065, 0.7186], ["H", "2a", 0.2856, 0.3077, 0.2352], ["H", "2a", 0.2465, 0.4299, 0.6001], ["H", "2a", 0.31, 0.4655, -0.0015], ["H", "2a", 0.3078, 0.1852, 0.5818], ["H", "2a", 0.3506, 0.4759, 0.4739], ["H", "2a", 0.3268, 0.6566, 0.9599], ["H", "2a", 0.3406, 0.978, 0.4646], ["H", "2a", 0.3895, 0.6458, 0.2107], ["H", "2a", 0.399, 0.3057, 0.814], ["H", "2a", 0.4408, 0.2379, 0.0857], ["H", "2a", 0.4593, 0.4839, 0.6589], ["O", "2a", 0.2762, 0.1524, 0.9021], ["O", "2a", 0.2837, 0.6505, 0.5839], ["O", "2a", 0.4651, 0.7225, 0.4736], ["O", "2a", 0.4677, 0.9548, 0.7553], ["O", "2a", 0.5138, 0.5177, 0.9414], ["N", "2a", -0.0022, 0.6167, 0.3105], ["N", "2a", 0.0877, 0.1746, 0.6242], ["N", "2a", 0.0947, 0.5739, 0.263]], "relaxed_in": "r²SCAN+rVV10", "starting_structure": "a measured one from the Crystallography Open Database"}, "ground_state": {"method": "r²SCAN+rVV10", "program": "dft", "energy_above_hull_meV_per_atom": 295, "band_gap_eV": 4.32, "magnetic_order": "none"}, "notes_on_the_results": {"notes": ["The conduction bands are as low at the zone-boundary point k = (0.5, 0, 0), to within 0.01 eV.", "Spin–orbit coupling doesn't change the gap in r²SCAN on this structure, and so is taken not to change HSE06's.", "The remaining notes are on the crystal's structure and ground state.", "The crystal's relaxation moved far from the starting structure.", "Its volume ends 9% smaller and its cell's c ends 10% shorter than in the measured structure from which it began. The calculation leaves out thermal and zero-point expansion."]}, "run_times": {"this_property": ["HSE06 single point with band energies (80 atoms, 12 k-points, bands at 6 k-points): 81 s on 32 vCPUs (Intel Xeon).", "r²SCAN single point, 2 runs (80 atoms): 20 s (16 k-points) and 49 s (60 k-points) on 16 vCPUs (Intel Xeon).", "r²SCAN single point with band energies, 2 runs (80 atoms, 16 k-points): 20 s (bands at 12 k-points) and 52 s (bands at 59 k-points) on 16 vCPUs (Intel Xeon).", "r²SCAN+SOC single point with band energies (80 atoms, 16 k-points, with a search for the band edges over many further k-points): 5.2 min on 16 vCPUs (Intel Xeon).", "Together these used 2.7 vCPU-hours.", "Of these, the runs added for a study of the band edges with spin–orbit coupling (methods run: r²SCAN, r²SCAN+SOC) used 2.0 vCPU-hours.", "A calculation may also rest on runs that weren't added for it."]}}